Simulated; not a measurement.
{"formula": "ScRhCuZn", "space_group": "F-43m", "property": "Bader charges", "method": {"name": "r²SCAN, with Bader's analysis of the density", "program": "our DFT code", "known_error": "In our tests on over 100 crystals, our DFT code's and VASP's mean charges of an element differed by 0.01 e in the median, and by about 0.3 e at most, in perchlorates, where our DFT code's match a calculation with all the electrons."}, "notes": ["A Bader charge is not an oxidation state: in a salt it's usually smaller, and in an alloy it also counts how the atoms share the space.", "Our own script averages the atoms' charges, and gives any maximum of the density on a bond between two like atoms of a non-metal or metalloid to those atoms.", "Electrons between the atoms, as in an electride, count as an atom's unless the density has a maximum there."], "structure": {"cell": {"a": 6.177}, "sites": [["Sc", "4a", 0, 0, 0], ["Rh", "4c", 0.25, 0.25, 0.25], ["Cu", "4d", 0.75, 0.75, 0.75], ["Zn", "4b", 0.5, 0.5, 0.5]], "relaxed_in": "r²SCAN", "starting_structure": "a calculated one from the Open Quantum Materials Database"}, "values": {"mean_charges_e": {"Sc": 1.57, "Rh": -1.22, "Cu": -0.44, "Zn": 0.09}, "mean_basin_volumes_Å3": {"Sc": 9.9, "Rh": 20.6, "Cu": 15.0, "Zn": 13.4}}, "ground_state": {"method": "r²SCAN", "program": "our DFT code", "energy_above_hull_meV_per_atom": 107, "magnetic_order": "none"}, "run_times": {"this_property": ["Our DFT code, r²SCAN single point with Bader charges (4 atoms, 15×15×15 k-mesh): 29 s on 4 vCPUs (Intel Xeon)."]}}